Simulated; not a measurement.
{"material": "TaS₂ on GaN(0001)", "family": "contacts to nitride semiconductors", "design": {"semiconductor": "GaN", "face": "(0001)", "contact": "TaS2"}, "name": "TaS₂ on GaN(0001)", "semiconductor": "GaN", "semiconductor_face": "(0001)", "contact": "TaS2", "contact_structure": "relaxed from COD 9007815", "contact_space_group": "P6_3/mmc", "spin": "none, so any magnetic order is left out", "terminating_element": null, "segregated_element": null, "method": "Periodic cells of alternating semiconductor and contact, each with two interfaces and its own orientation of the contact, which takes the strain. The learned potential PET-MAD chose each cell's endings and arrangement. Our DFT code then relaxed all but the semiconductor's middle in r²SCAN (PAW, 480 eV). A barrier joins r²SCAN's Fermi level to the bulk's HSE06 band edges through the electrostatic potential in that middle, with spin–orbit coupling in the valence edge. It is the named face's, and the interface energy is the mean of that face's and the opposite one's. The interface energy is against the bulk semiconductor and the strained contact, whose strain energy is the learned potential's, at the chemical potentials given, which are in the middle of any range that is left free, and against the pure element for any added atoms. That with no reservoir has each cell at the potentials that favour it least, of those that the two crystals allow. A relaxation has settled once its forces are under 0.12 eV/Å and the next step promises under 0.03 eV, or once they are under 0.35 eV/Å and two steps have gained under 0.03 eV.", "check_against_measurements": {"summary": "This method failed its comparison with measurements on such contacts. Against published electron barriers of 13 contacts on GaN and AlN, it was 1.16 eV off (root mean square), though studies of n-type and p-type layers differ by more than that among themselves. Within one study, the difference between two contacts was 1.00 eV off, which is worse than the 0.42 eV of predicting none. AlGaN₂, BN, most compounds and interface energies are unchecked. That comparison came before the search was made to favour stoichiometric faces, and a rerun of most of its cases was still worse than predicting none. The calculated gaps of GaN and AlN are 3.15 and 5.61 eV, against a measured 3.43 (Liu et al., MRS Proceedings) and 6.02 (Physical Review B 82, 075208, 2010). So these values are this method's, and aren't known to be a real contact's.", "properties": {}}, "notes": ["with one cell, the barrier is that of the arrangement found, and another search could give a different one", "on this polar face the barrier is rough, as the potential's slope in the semiconductor's middle is followed in a straight line to the face", "every interface is clean and at 0 K; the search lets the outer 3 to 4 Å of each crystal mix, which for a reactive metal can take up most or all of the contact, as that may be only 11 Å thick", "the search is short and can miss the lowest arrangement, and the barriers have no image lowering or band bending", "the k-mesh is shifted to leave out the zone's centre, so states at a band's very edge aren't sampled; a negative barrier means that the Fermi level lies in the band, and its size is rough", "VASP supplied the band edges' small steps from the k-mesh to the true extrema, and the spin–orbit shift", "in choosing the cells, any more or less N than a stoichiometric face has was priced at whichever end of the semiconductor's range of chemical potentials favours it least", "the search could add or remove outer atoms, so the element that meets the contact needn't be the one that usually ends this face"], "caution": "Some of these results are doubtful; see the notes after them.", "electron_barrier_eV": -0.17, "hole_barrier_eV": 3.32, "hse06_band_gap_eV": 3.15, "interface_energy_J_per_m2": 0.85, "interface_energy_with_no_reservoir_J_per_m2": 1.4, "values_are": "means over the cells", "cells_without_a_result": 0, "barrier_standard_error_eV": 0.27, "barrier_standard_error_is": "from the 0.27 eV by which such a contact's cells usually scatter", "chemical_potentials_against_the_elements_eV": {"Ga": -0.65, "N": -0.65, "Ta": -1.79, "S": -0.89}, "cells": [{"contact_face": "(0001)", "contact_strains_percent": [-4.4, -4.4], "area_angstrom2": 26.4, "formula": "Ga27N27S24Ta13", "electron_barrier_eV": -0.17, "hole_barrier_eV": 3.32, "interface_energy_J_per_m2": 0.85, "rough_electron_barrier_at_the_opposite_face_eV": 0.71, "k_mesh": [6, 6, 1], "largest_force_eV_per_angstrom": 0.125, "relaxation_settled": true, "thickest_mixed_layer_angstrom": 0.0, "contact_atoms": 37, "contact_atoms_over_3.6_angstrom_from_the_semiconductors": 30, "structure_from_the_learned_potential": {"lattice_angstrom": [[0.0, 5.523, 0.0], [-4.783, -2.761, 0.0], [0.006, 1.876, 49.347]], "species": ["S", "S", "S", "Ta", "Ta", "Ta", "S", "S", "S", "Ta", "N", "N", "N", "Ga", "Ga", "Ga", "N", "N", "N", "Ga", "Ga", "Ga", "N", "N", "N", "Ga", "Ga", "Ga", "N", "N", "N", "Ga", "Ga", "Ga", "N", "N", "N", "Ga", "Ga", "Ga", "N", "N", "N", "Ga", "Ga", "Ga", "N", "N", "N", "Ga", "Ga", "Ga", "N", "N", "N", "Ga", "Ga", "Ga", "N", "N", "N", "Ga", "Ga", "Ga", "S", "S", "S", "Ta", "Ta", "Ta", "S", "S", "S", "S", "S", "S", "Ta", "Ta", "Ta", "S", "S", "S", "S", "S", "S", "Ta", "Ta", "Ta", "S", "S", "S"], "cartesian_positions_angstrom": [[-1.588, -0.919, -16.765], [-0.008, 1.842, -16.765], [-3.189, 1.83, -16.763], [-1.605, 2.766, -15.174], [-4.773, -2.755, -15.174], [-3.19, -0.017, -15.173], [-3.188, 1.771, -13.526], [-1.531, -0.882, -13.527], [-0.062, 1.879, -13.524], [-3.191, -1.839, -12.053], [-3.184, -0.137, -10.736], [-4.659, -2.69, -10.738], [-1.71, 2.831, -10.735], [-3.183, 1.71, -10.034], [-0.11, 1.909, -10.033], [-1.475, -0.855, -10.035], [-3.185, 1.817, -8.112], [-0.019, 1.855, -8.111], [-1.568, -0.906, -8.112], [-3.185, -0.011, -7.448], [-1.602, 2.769, -7.447], [-4.768, -2.753, -7.447], [-3.187, -0.003, -5.518], [0.004, 0.002, -5.517], [-1.595, 2.763, -5.518], [0.001, 1.842, -4.86], [-1.592, -0.92, -4.86], [-3.187, 1.841, -4.86], [0.0, 1.841, -2.917], [-1.594, -0.92, -2.917], [-3.188, 1.841, -2.917], [-3.188, 0.0, -2.277], [0.0, 0.0, -2.277], [-1.594, 2.761, -2.277], [-3.188, 0.0, -0.32], [0.0, 0.0, -0.32], [-1.594, 2.761, -0.32], [0.0, 1.841, 0.32], [-1.594, -0.92, 0.32], [-3.188, 1.841, 0.32], [0.0, 1.841, 2.277], [-1.594, -0.92, 2.277], [-3.188, 1.841, 2.277], [-3.188, 0.0, 2.917], [0.0, 0.0, 2.917], [-1.594, 2.761, 2.917], [-3.19, -0.001, 4.889], [-0.002, -0.001, 4.889], [-1.595, 2.76, 4.889], [-0.001, 1.84, 5.492], [-1.596, -0.921, 5.492], [-3.189, 1.841, 5.492], [-1.596, -0.922, 7.478], [-0.003, 1.84, 7.478], [-3.191, 1.84, 7.478], [-3.191, -0.001, 8.069], [-1.597, 2.761, 8.069], [-0.003, -0.0, 8.069], [-3.193, -0.001, 10.065], [-0.004, -0.001, 10.065], [-1.598, 2.76, 10.065], [-0.004, 1.84, 10.645], [-1.599, -0.921, 10.645], [-3.193, 1.84, 10.645], [-0.008, 1.844, 12.961], [-1.603, -0.917, 12.961], [-3.197, 1.844, 12.961], [-0.01, 3.684, 14.567], [-3.199, -1.838, 14.567], [-1.604, 0.923, 14.567], [-0.01, 1.844, 16.16], [-1.604, -0.917, 16.16], [-3.198, 1.844, 16.16], [-3.196, 0.017, 19.482], [-0.008, 0.017, 19.482], [-1.602, 2.778, 19.482], [-0.008, 3.698, 21.083], [-1.602, 0.937, 21.083], [-3.196, -1.824, 21.083], [-3.194, 0.019, 22.684], [-0.006, 0.019, 22.684], [-1.6, 2.78, 22.684], [-0.002, 1.87, 26.0], [-1.596, -0.891, 26.0], [-3.19, 1.87, 26.0], [-0.004, 3.709, 27.601], [-1.598, 0.948, 27.601], [-3.192, -1.814, 27.601], [-0.002, 1.869, 29.203], [-1.597, -0.892, 29.203], [-3.191, 1.869, 29.203]]}, "structure_relaxed_in_r2scan": {"lattice_angstrom": [[0.0, 5.523, 0.0], [-4.783, -2.761, 0.0], [0.006, 1.872, 49.155]], "species": ["S", "S", "S", "Ta", "Ta", "Ta", "S", "S", "S", "Ta", "N", "N", "N", "Ga", "Ga", "Ga", "N", "N", "N", "Ga", "Ga", "Ga", "N", "N", "N", "Ga", "Ga", "Ga", "N", "N", "N", "Ga", "Ga", "Ga", "N", "N", "N", "Ga", "Ga", "Ga", "N", "N", "N", "Ga", "Ga", "Ga", "N", "N", "N", "Ga", "Ga", "Ga", "N", "N", "N", "Ga", "Ga", "Ga", "N", "N", "N", "Ga", "Ga", "Ga", "S", "S", "S", "Ta", "Ta", "Ta", "S", "S", "S", "S", "S", "S", "Ta", "Ta", "Ta", "S", "S", "S", "S", "S", "S", "Ta", "Ta", "Ta", "S", "S", "S"], "cartesian_positions_angstrom": [[-1.584, -0.915, -16.693], [-0.01, 1.847, -16.692], [-3.188, 1.83, -16.693], [-1.618, 2.775, -15.082], [-4.76, -2.748, -15.083], [-3.189, -0.026, -15.083], [-3.189, 1.734, -13.455], [-1.502, -0.866, -13.455], [-0.092, 1.894, -13.456], [-3.187, -1.841, -12.132], [-3.187, -0.13, -10.705], [-4.669, -2.696, -10.704], [-1.706, 2.826, -10.705], [-3.188, 1.725, -10.055], [-0.1, 1.899, -10.055], [-1.493, -0.862, -10.055], [-3.188, 1.819, -8.091], [-0.018, 1.852, -8.092], [-1.574, -0.909, -8.092], [-3.188, -0.011, -7.467], [-1.604, 2.767, -7.467], [-4.772, -2.755, -7.467], [-3.188, -0.004, -5.505], [0.004, 0.002, -5.505], [-1.598, 2.764, -5.505], [-0.001, 1.842, -4.876], [-1.592, -0.919, -4.876], [-3.188, 1.839, -4.876], [0.0, 1.841, -2.917], [-1.594, -0.92, -2.917], [-3.188, 1.841, -2.917], [-3.188, 0.0, -2.277], [0.0, 0.0, -2.277], [-1.594, 2.761, -2.277], [-3.188, 0.0, -0.32], [0.0, 0.0, -0.32], [-1.594, 2.761, -0.32], [0.0, 1.841, 0.32], [-1.594, -0.92, 0.32], [-3.188, 1.841, 0.32], [0.0, 1.841, 2.277], [-1.594, -0.92, 2.277], [-3.188, 1.841, 2.277], [-3.188, 0.0, 2.917], [0.0, 0.0, 2.917], [-1.594, 2.761, 2.917], [-3.19, 0.001, 4.876], [-0.002, 0.0, 4.876], [-1.596, 2.762, 4.876], [-0.002, 1.841, 5.51], [-1.596, -0.92, 5.51], [-3.19, 1.841, 5.51], [-1.598, -0.919, 7.469], [-0.004, 1.842, 7.469], [-3.192, 1.842, 7.469], [-3.192, 0.001, 8.103], [-1.598, 2.762, 8.103], [-0.004, 0.001, 8.103], [-3.194, 0.002, 10.066], [-0.006, 0.002, 10.066], [-1.6, 2.763, 10.066], [-0.006, 1.843, 10.697], [-1.6, -0.918, 10.697], [-3.194, 1.843, 10.697], [-0.004, 1.842, 12.982], [-1.598, -0.919, 12.982], [-3.192, 1.842, 12.982], [-0.004, 3.683, 14.594], [-3.193, -1.839, 14.594], [-1.598, 0.922, 14.594], [-0.006, 1.844, 16.189], [-1.6, -0.918, 16.189], [-3.194, 1.843, 16.189], [-3.203, 0.013, 19.473], [-0.015, 0.013, 19.473], [-1.609, 2.774, 19.473], [-0.009, 3.692, 21.071], [-1.603, 0.93, 21.071], [-3.197, -1.831, 21.071], [-3.201, 0.012, 22.672], [-0.013, 0.012, 22.672], [-1.607, 2.774, 22.672], [0.002, 1.866, 25.952], [-1.593, -0.895, 25.952], [-3.187, 1.866, 25.952], [-0.004, 3.71, 27.55], [-1.597, 0.949, 27.55], [-3.192, -1.812, 27.55], [0.003, 1.866, 29.149], [-1.591, -0.896, 29.149], [-3.185, 1.866, 29.149]]}}], "notes_on_the_results": {"notes": ["at electron barriers under 0.29 eV the Fermi level is inside r²SCAN's own conduction band, whose electrons may hold the barrier up", "the search could add or remove atoms at the chemical potentials given, as if from a reservoir, and the interface energy includes what that gained; had the two crystals been their only source, with pure elements left over, the same cells would give 1.40 J/m², or less if those elements reacted in turn"]}, "run_times": ["structure search with the learned potential PET-MAD, 2 runs (91 to 190 atoms): 494 to 908 s each on 16 vCPUs (AMD EPYC).", "r²SCAN relaxation in our DFT code (91 atoms): 261 s on 16 vCPUs (AMD EPYC).", "r²SCAN single point in our DFT code (91 atoms): 221 s on 16 vCPUs (AMD EPYC)."]}